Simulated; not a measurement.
{"material": "amorphous B₃₅C₂₈N₂₅H₁₂ at 3.049 g/cm³", "family": "covalent amorphous films", "design": {"base": "B", "second": "H", "second_percent": 12, "third": "C", "third_percent": 28, "fourth": "N", "fourth_percent": 25, "packing": 96}, "nominal_atomic_percent": {"B": 35.0, "C": 28.0, "H": 12.0, "N": 25.0}, "method": "One cell of this glass, which learned potentials quenched from the melt and DFT then relaxed. One cell's values scatter about the glass's. Springs hindered gas molecules from forming while it was hot, and where there is Si they also hinder any O from bonding to C or H. The density is an input. So fast a quench leaves far more dangling bonds than a real film has, and the composition may really crystallise or unmix. VASP then calculated the cells in r²SCAN+rVV10 at one k-point, without spin. A cell counts as relaxed if no force is over 0.15 eV/Å. A learned potential proposes how the ions follow a strain or a field, and directions in which it slides are pinned. That can leave one cell's modulus a fifth too high. The moduli are Voigt's averages, an upper bound. Neighbours are counted within 0.4 Å of the sum of their covalent radii but not across four-membered rings, and their means are over the atoms other than hydrogen. The mean bond length averages each kind of bond's median, and leaves out bonds to hydrogen. The formation energy is from the elements' crystals and molecules, whose runs had their own cutoff and k-meshes, with no correction. The electrons' responses are plain r²SCAN's. The spectrum is of independent electrons on a finer mesh, with the empty bands raised by HSE06's shift. The index is at 633 nm, from ε∞ in a finite field, with that spectrum's dispersion. A defect's absorption can pull a cell's index below √ε∞.", "check_against_measurements": {"summary": "Against measurements on deposited films, at their measured densities, this method's mean error, and its root-mean-square error in a change, were: Young's modulus 15% high and 31% (9 cases, and 4 with no value); index 31% high and 76% (10 cases, and 7 with no value); dielectric constant κ 4% low and 23% (13 cases, and 1 with no value). Over amorphous materials of all sorts, they were 1% high and 2% for 50 bond lengths, and 1% high and 13% for 53 coordination numbers. The index did no better than predicting no change. No formation energy or thermal conductivity was compared.", "properties": {"Young's modulus": {"bar": "missed, with an error in a change of 31%, against a bar of 22% and 143% for predicting no change", "least_change_taken_as_resolved": "37%"}, "dielectric constant κ": {"bar": "missed, with an error in a change of 23%, against a bar of 15% and 40% for predicting no change", "least_change_taken_as_resolved": "27%"}, "mean bond length": {"bar": "missed, with an error in a change of 2.7% among films, against a bar of 2% and 22% for predicting no change", "least_change_taken_as_resolved": "4%"}, "mean coordination number": {"bar": "missed, with an error in a change of 13% (15% among films), against a bar of 10% and 69% for predicting no change", "least_change_taken_as_resolved": "17%"}}, "failed": {"refractive index": "an error in a change of 76%, against a bar of 3.5% and 18% for predicting no change"}}, "atoms_in_the_cell": {"B": 38, "C": 31, "H": 13, "N": 27}, "density_g_per_cm3": 3.049, "youngs_modulus_gpa": 529.761, "mean_coordination": 3.906, "mean_bond_length_angstrom": 1.546, "formation_energy_ev_per_atom": -0.125, "pressure_gpa": 26.351, "bulk_modulus_gpa": 336.357, "shear_modulus_gpa": 214.045, "hse06_gap_between_levels_at_gamma_ev": 0.636, "failures": ["It gave no response to a field. Its gap in r²SCAN is under 0.25 eV, which is too narrow for a finite field."], "structure_from_the_learned_potential": {"cubic_cell_side_angstrom": 8.616, "positions_angstrom": {"B": [[4.389, 8.422, 4.339], [6.298, 5.358, 1.143], [7.217, 6.341, 5.587], [3.993, 1.179, 0.506], [4.808, 6.513, 6.754], [4.064, 7.0, 0.736], [1.612, 6.977, 0.796], [4.576, 5.304, 2.26], [5.199, 6.567, 4.147], [2.557, 4.863, 3.354], [5.012, 2.411, 4.136], [6.367, 1.927, 7.591], [2.736, 4.995, 7.076], [0.615, 4.475, 5.935], [2.774, 1.873, 6.798], [0.611, 6.706, 7.02], [1.503, 6.163, 5.194], [8.555, 4.947, 1.371], [7.1, 6.843, 8.134], [5.283, 3.104, 1.777], [0.332, 6.06, 3.03], [4.687, 8.475, 8.441], [4.788, 3.62, 6.347], [3.021, 0.202, 2.343], [1.465, 4.591, 8.289], [5.81, 8.564, 5.664], [2.855, 6.9, 3.092], [2.803, 3.919, 4.712], [7.638, 3.763, 7.705], [2.174, 8.578, 4.919], [0.127, 0.091, 0.104], [2.641, 7.18, 7.179], [7.249, 2.15, 3.085], [7.199, 3.201, 5.334], [7.524, 3.037, 0.764], [6.769, 4.52, 3.467], [4.509, 4.624, 8.488], [2.702, 2.511, 2.789]], "C": [[0.622, 0.177, 4.034], [5.451, 7.803, 1.004], [2.186, 2.558, 4.323], [1.767, 6.173, 7.977], [0.057, 5.91, 5.838], [4.362, 0.97, 2.022], [6.342, 0.47, 7.022], [7.817, 2.199, 8.215], [1.97, 1.238, 1.955], [8.142, 8.006, 4.185], [7.35, 4.545, 0.403], [1.237, 4.101, 1.119], [8.133, 0.243, 1.597], [0.813, 1.16, 5.177], [7.872, 7.391, 1.83], [4.321, 2.285, 2.74], [2.37, 3.988, 2.091], [0.619, 0.926, 2.566], [5.543, 0.105, 2.117], [0.683, 2.467, 4.367], [2.316, 1.464, 5.393], [8.595, 1.042, 6.38], [2.459, 1.453, 0.574], [1.835, 1.644, 7.993], [7.287, 7.909, 5.336], [6.812, 0.916, 1.992], [6.601, 2.289, 1.683], [0.378, 1.368, 7.807], [6.65, 6.901, 0.988], [7.691, 8.534, 6.592], [4.866, 2.216, 8.214]], "H": [[0.884, 3.052, 7.251], [5.833, 4.982, 5.214], [6.323, 8.282, 3.848], [4.65, 4.384, 4.382], [1.28, 8.209, 0.403], [3.22, 3.935, 1.451], [0.156, 3.934, 3.103], [6.104, 8.612, 7.988], [6.383, 5.278, 7.243], [2.519, 3.956, 7.83], [0.875, 3.078, 1.013], [7.855, 1.795, 6.119], [4.426, 1.337, 5.768]], "N": [[6.324, 5.569, 4.546], [8.248, 7.665, 7.691], [2.836, 7.345, 1.594], [0.48, 3.982, 7.324], [7.848, 7.07, 3.233], [6.451, 3.426, 6.569], [0.044, 2.134, 3.133], [6.354, 6.265, 6.99], [4.953, 1.043, 4.938], [8.591, 3.441, 5.103], [0.388, 6.458, 1.505], [4.101, 2.455, 7.014], [8.191, 4.737, 2.916], [4.788, 7.299, 5.427], [1.672, 6.091, 3.671], [4.444, 5.606, 0.861], [2.133, 4.822, 5.758], [4.024, 5.972, 3.352], [5.494, 7.926, 3.401], [4.27, 4.999, 7.054], [6.501, 2.943, 4.095], [3.985, 7.393, 7.756], [2.029, 7.484, 5.93], [3.052, 8.246, 3.771], [5.781, 4.549, 2.348], [4.799, 3.383, 0.373], [4.344, 3.599, 4.927]]}}, "structure_relaxed_by_dft": {"cubic_cell_side_angstrom": 8.616, "positions_angstrom": {"B": [[4.392, 8.429, 4.336], [6.335, 5.357, 1.127], [7.192, 6.347, 5.598], [3.972, 1.191, 0.454], [4.796, 6.545, 6.748], [4.028, 7.017, 0.76], [1.599, 6.96, 0.785], [4.562, 5.309, 2.232], [5.183, 6.553, 4.151], [2.567, 4.882, 3.362], [5.055, 2.425, 4.111], [6.322, 1.952, 7.568], [2.727, 4.988, 7.078], [0.616, 4.45, 5.935], [2.762, 1.87, 6.791], [0.488, 6.57, 7.135], [1.475, 6.195, 5.223], [8.562, 4.954, 1.364], [7.05, 6.88, 8.128], [5.359, 3.148, 1.698], [0.315, 6.057, 3.038], [4.612, 8.436, 8.503], [4.75, 3.639, 6.329], [3.022, 0.18, 2.314], [1.46, 4.564, 8.277], [5.836, 8.59, 5.636], [2.836, 6.897, 3.104], [2.827, 3.936, 4.686], [7.627, 3.752, 7.689], [2.238, 8.595, 4.934], [0.135, 0.06, 0.112], [2.617, 7.207, 7.138], [7.276, 2.099, 3.065], [7.217, 3.2, 5.3], [7.636, 3.106, 0.793], [6.756, 4.525, 3.454], [4.526, 4.672, 8.469], [2.733, 2.536, 2.722]], "C": [[0.612, 0.188, 4.021], [5.458, 7.801, 0.992], [2.208, 2.548, 4.288], [1.742, 6.167, 7.975], [0.022, 5.887, 5.885], [4.386, 0.954, 2.054], [6.354, 0.498, 6.997], [7.804, 2.171, 8.271], [1.968, 1.212, 1.95], [8.165, 7.997, 4.185], [7.361, 4.554, 0.37], [1.226, 4.088, 1.111], [8.158, 0.217, 1.62], [0.825, 1.154, 5.187], [7.873, 7.372, 1.835], [4.31, 2.25, 2.682], [2.376, 3.987, 2.079], [0.633, 0.899, 2.57], [5.568, 0.091, 2.125], [0.704, 2.462, 4.347], [2.309, 1.484, 5.391], [8.592, 1.035, 6.38], [2.442, 1.478, 0.591], [1.82, 1.652, 7.993], [7.304, 7.889, 5.331], [6.837, 0.904, 2.053], [6.655, 2.262, 1.583], [0.365, 1.34, 7.822], [6.645, 6.885, 0.992], [7.69, 8.534, 6.575], [4.829, 2.241, 8.209]], "H": [[0.909, 2.998, 7.237], [5.831, 4.978, 5.225], [6.319, 8.223, 3.865], [4.679, 4.405, 4.369], [1.301, 8.202, 0.369], [3.208, 3.97, 1.398], [0.119, 3.914, 3.094], [6.064, 0.001, 7.925], [6.368, 5.287, 7.233], [2.543, 3.955, 7.879], [0.882, 3.046, 0.97], [7.874, 1.806, 6.107], [4.482, 1.402, 5.765]], "N": [[6.307, 5.559, 4.546], [8.224, 7.65, 7.704], [2.805, 7.345, 1.6], [0.481, 3.915, 7.316], [7.834, 7.058, 3.235], [6.455, 3.429, 6.548], [0.079, 2.136, 3.104], [6.316, 6.276, 7.0], [4.961, 1.075, 4.906], [8.605, 3.44, 5.068], [0.386, 6.447, 1.495], [4.078, 2.472, 6.988], [8.174, 4.733, 2.901], [4.794, 7.324, 5.419], [1.647, 6.101, 3.686], [4.38, 5.632, 0.85], [2.13, 4.785, 5.766], [4.013, 5.956, 3.342], [5.485, 7.923, 3.39], [4.248, 5.014, 7.04], [6.523, 2.939, 4.039], [3.946, 7.405, 7.73], [2.121, 7.474, 5.864], [3.057, 8.256, 3.743], [5.774, 4.539, 2.315], [4.797, 3.424, 0.363], [4.35, 3.613, 4.891]]}}, "run_times": ["melt and quenches on learned NEPs in LAMMPS, and an anneal on PET-MAD-S 1.6, 6 runs (108 to 109 atoms): 4,833 to 7,105 s each on 4 vCPUs (AMD EPYC, Intel Xeon).", "r²SCAN+rVV10 relaxation in VASP, 6 runs (108 to 109 atoms): 383 to 796 s each on 16 vCPUs (AMD EPYC, Intel Xeon).", "r²SCAN response to a field in VASP, 3 runs (108 atoms): 406 to 604 s each on 16 vCPUs (AMD EPYC).", "r²SCAN+rVV10 force constants in VASP (108 atoms): 702 s on 16 vCPUs (AMD EPYC).", "r²SCAN+rVV10 elastic constants in VASP, 4 runs (108 to 109 atoms): 422 to 1,240 s each on 16 vCPUs (AMD EPYC, Intel Xeon).", "HSE06 levels in VASP, 4 runs (108 to 109 atoms): 52 to 80 s each on 16 vCPUs (AMD EPYC, Intel Xeon).", "r²SCAN optical spectrum in VASP, 4 runs (108 to 109 atoms): 180 to 282 s each on 16 vCPUs (AMD EPYC, Intel Xeon).", "r²SCAN response to a field in VASP, with no result: 49 s on 16 vCPUs (Intel Xeon).", "r²SCAN+rVV10 force constants in VASP, with no result, 2 runs: 269 to 414 s each on 16 vCPUs (AMD EPYC, Intel Xeon).", "r²SCAN+rVV10 elastic constants in VASP, with no result, 2 runs: 392 to 576 s each on 16 vCPUs (AMD EPYC, Intel Xeon)."]}